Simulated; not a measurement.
{"formula": "La6CoIrAu2", "space_group": "P2_1/c", "property": "Bader charges", "method": {"name": "r²SCAN, with Bader's analysis of the density", "program": "our DFT code", "known_error": "In our tests on over 100 crystals, our DFT code's and VASP's mean charges of an element differed by 0.01 e in the median, and by about 0.3 e at most, in perchlorates, where our DFT code's match a calculation with all the electrons."}, "notes": ["A Bader charge is not an oxidation state: in a salt it's usually smaller, and in an alloy it also counts how the atoms share the space.", "Our own script averages the atoms' charges, and gives any maximum of the density on a bond between two like atoms of a non-metal or metalloid to those atoms.", "Electrons between the atoms, as in an electride, count as an atom's unless the density has a maximum there.", "The values leave out spin–orbit coupling.", "The remaining notes are on the crystal's structure and ground state.", "r²SCAN puts the magnetic metals Cr, Fe and Co too low in energy beside many of their compounds, so one that has been made can seem unstable, most of all where that element is among its competing phases."], "values": {"mean_charges_e": {"La": 1.2, "Co": -1.59, "Ir": -1.98, "Au": -1.82}, "mean_basin_volumes_Å3": {"La": 27.2, "Co": 25.7, "Ir": 33.4, "Au": 38.8}}, "structure": {"cell": {"a": 7.136, "b": 7.762, "c": 12.814, "beta": 122.41}, "sites": [["La", "4e", 0.1147, 0.1915, 0.4342], ["La", "4e", 0.2422, 0.6783, 0.4347], ["La", "4e", 0.3851, 0.0327, 0.2496], ["Co", "2a", 0, 0, 0], ["Ir", "2d", 0.5, 0, 0.5], ["Au", "4e", 0.1966, 0.1023, 0.7433]], "relaxed_in": "r²SCAN", "starting_structure": "a calculated one from the Alexandria database"}, "ground_state": {"method": "r²SCAN", "program": "our DFT code", "energy_above_hull_meV_per_atom": 65, "magnetic_order": "none"}, "run_times": {"this_property": ["Our DFT code, r²SCAN single point with Bader charges (20 atoms, 168 k-points): 35 s on 16 vCPUs (AMD EPYC)."]}}